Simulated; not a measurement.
{"formula": "La2Cu4AuSn3", "space_group": "P-4m2", "property": "Bader charges", "method": {"name": "r²SCAN, with Bader's analysis of the density", "program": "our DFT code", "known_error": "In our tests on over 100 crystals, our DFT code's and VASP's mean charges of an element differed by 0.01 e in the median, and by about 0.3 e at most, in perchlorates, where our DFT code's match a calculation with all the electrons."}, "notes": ["Sites are numbered by element in the order of the structure's list, and are given only where an element's atoms differ by 0.05 e or more.", "A Bader charge is not an oxidation state: in a salt it's usually smaller, and in an alloy it also counts how the atoms share the space.", "Our own script averages the atoms' charges, and gives any maximum of the density on a bond between two like atoms of a non-metal or metalloid to those atoms.", "Electrons between the atoms, as in an electride, count as an atom's unless the density has a maximum there.", "The values leave out spin–orbit coupling."], "structure": {"cell": {"a": 4.492, "c": 10.364}, "sites": [["La", "2g", 0, 0.5, 0.2442], ["Cu", "1a", 0, 0, 0], ["Cu", "1b", 0.5, 0.5, 0], ["Cu", "2g", 0, 0.5, 0.6261], ["Au", "1c", 0.5, 0.5, 0.5], ["Sn", "1d", 0, 0, 0.5], ["Sn", "2g", 0, 0.5, 0.8707]], "relaxed_in": "r²SCAN", "starting_structure": "a calculated one from the Alexandria database"}, "values": {"mean_charges_e": {"La": 1.55, "Cu": -0.33, "Au": -0.82, "Sn": -0.33}, "charges_of_unlike_sites_e": {"Cu1": -0.37, "Cu2": -0.36, "Cu3": -0.28, "Sn1": -0.1, "Sn2": -0.44}, "mean_basin_volumes_Å3": {"La": 23.0, "Cu": 16.3, "Au": 24.2, "Sn": 24.6}}, "ground_state": {"method": "r²SCAN", "program": "our DFT code", "energy_above_hull_meV_per_atom": 39, "magnetic_order": "none"}, "run_times": {"this_property": ["Our DFT code, r²SCAN single point with Bader charges (10 atoms, 432 k-points): 55 s on 4 vCPUs (AMD EPYC)."]}}